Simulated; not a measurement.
{"formula": "CuFe2S3", "space_group": "Pnma", "property": "the elastic constants, and the bulk, shear and Young's moduli", "method": {"name": "small strains, starting from the crystal as relaxed in r²SCAN", "program": "our DFT code", "run_in": "r²SCAN", "as_run": ["Our DFT code strained the relaxed crystal, in r²SCAN."], "in_general": "The cell is strained slightly along each independent direction, its atoms are relaxed, and the elastic constants are read from the stresses, in the ground state's own method and magnetic order. The moduli are Hill's means for a dense polycrystal at 0 K. They say how a perfect crystal gives at first, and nothing of when it yields or breaks. Our DFT code, VASP or ABINIT gives the forces and stresses, and our own scripts fit the constants to them. Outside our DFT code they also relax the atoms, and they correct VASP's stress for its cutoff."}, "notes": ["Our DFT code strained the relaxed crystal, in r²SCAN."], "structure": {"cell": {"a": 6.224, "b": 11.027, "c": 6.426}, "sites": [["Cu", "4c", 0.1194, 0.25, 0.0812], ["Fe", "8d", 0.1326, 0.0858, 0.5829], ["S", "4c", 0.2548, 0.25, 0.4103], ["S", "8d", 0.2357, 0.5857, 0.4104]], "relaxed_in": "r²SCAN", "starting_structure": "a measured one from the Crystallography Open Database"}, "values": {"bulk_modulus_in_GPa": 70, "shear_modulus_in_GPa": 25, "Young's_modulus_in_GPa": 68}, "notes_on_the_results": {"notes": ["Elastic constants in GPa (atoms relaxed under strains of about 1%, x along a and y in the plane of a and b): C₁₁ = 113, C₁₂ = 46.0, C₁₃ = 48.3, C₂₂ = 108, C₂₃ = 55.5, C₃₃ = 110, C₄₄ = 25.9, C₅₅ = 23.6, C₆₆ = 19.1.", "A polycrystal, by Hill's mean: bulk modulus 70.1 GPa, shear modulus 25.4 GPa, Young's modulus 67.9 GPa, Poisson's ratio 0.34."]}, "run_times": {"this_calculation": ["Our DFT code, r²SCAN relaxation in a fixed cell for the elastic constants, 7 runs (24 atoms, 120 k-points, spin-polarised): from 81 s to 2.3 min (both of those: 4 steps) on 16 vCPUs (AMD EPYC), summing to 13 min."]}}